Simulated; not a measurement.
{"formula": "MgCoO(PO4)", "space_group": "P-1", "property": "orbital make-up of the electronic states", "method": {"name": "r²SCAN+U (U = 2.3 eV on Co), with Löwdin's projections of the states", "program": "our DFT code", "known_error": "In our tests on eleven compounds of Cr to Ni, VASP's U, which acts on other orbitals than our DFT code's, gave the d states 1 to 9 points more of the valence edge, in one made the lowest empty state another band's, and moved the d states' centre up by up to 0.4 eV and the anion's p down by up to 0.6 in the five where those were compared, while another choice of orbitals often changes a share by 10 to 60% of itself."}, "notes": ["Our DFT code projects the states on free atoms' orbitals, made orthogonal by Löwdin's method, and our own script averages over energy, so counts and shares are approximate.", "A shell's centre is the mean energy of the middle 80% of its filled states, over all its element's atoms, and its marks are the means around their 10% and 90% points. Its count includes its share of the bonds, so a formally empty shell has one too.", "What a shell has below the lowest energy that is counted, as in the 2s bands of N, O and F, is left out, so its count can be short.", "Energies are from the valence-band top, and states are counted down to −12 eV. A shell may have gaps between its marks, so its centre is a mean and needn't be a level. Weight in a distant band can pull a mark far out, and the centre too.", "The U lowers the filled states of the shell that it acts on and raises the empty ones, so these figures depend on its size.", "The shares of the highest filled and the lowest empty state are means over any states that are degenerate with them. Those within 0.3 eV can differ, since a flatter band nearby can outweigh that state.", "The rest of the states lies in shells that aren't named, such as most elements' outer s, or in no orbital, as between the atoms. Most metals' empty p shells aren't projected on, so their neighbours' counts and shares take in part of that weight.", "The remaining notes are on the crystal's structure and ground state.", "In our tests on oxides, the gap in r²SCAN with a U missed measured ones by 0.5 eV on average, and was about as often too wide as too narrow.", "r²SCAN+U can choose the wrong magnetic order, or give one to a crystal that really has none."], "caution": "The crystal's structure or ground state is in some doubt; see the notes after the results.", "structure": {"cell": {"a": 5.253, "b": 5.473, "c": 6.73, "alpha": 106.04, "beta": 106.29, "gamma": 97.57}, "sites": [["Mg", "2i", 0.2485, 0.6224, 0.2336], ["Co", "1a", 0, 0, 0], ["Co", "1b", 0, 0, 0.5], ["P", "2i", 0.3301, 0.6104, 0.7439], ["O", "2i", 0.0891, 0.9346, 0.2536], ["O", "2i", 0.1396, 0.6445, 0.8865], ["O", "2i", 0.2363, 0.7229, 0.5579], ["O", "2i", 0.3327, 0.3185, 0.6534], ["O", "2i", 0.3704, 0.2726, 0.1142]], "relaxed_in": "r²SCAN+U (U = 2.3 eV on Co)", "starting_structure": "a calculated one from the Alexandria database"}, "values": {"filled_shells": {"Co 3d": {"electrons_per_atom": 6.8, "centre_eV": -4.75, "lower_mark_eV": -7.2, "upper_mark_eV": -1.5}, "P 3p": {"electrons_per_atom": 1.0, "centre_eV": -5.77, "lower_mark_eV": -7.0, "upper_mark_eV": -3.2}, "O 2p": {"electrons_per_atom": 5.1, "centre_eV": -3.43, "lower_mark_eV": -6.9, "upper_mark_eV": -1.1}}, "shares_within_0.3_eV_of_the_valence_band_top_percent": {"O 2p": 72, "Co 3d": 23, "the rest": 5}, "shares_within_0.3_eV_of_the_conduction_band_bottom_percent": {"Co 3d": 79, "O 2p": 19, "the rest": 2}, "shares_of_the_highest_filled_state_percent": {"O 2p": 75, "Co 3d": 21, "the rest": 4}, "shares_of_the_lowest_empty_state_percent": {"Co 3d": 83, "O 2p": 15, "the rest": 2}}, "ground_state": {"method": "r²SCAN+U", "program": "our DFT code", "energy_above_hull_meV_per_atom": 61, "magnetic_order": "ferrimagnetic", "kind_of_order_is_decided_in_this_method": false}, "notes_on_the_results": {"notes": ["The remaining notes are on the crystal's structure and ground state.", "Its opposed Co moments are equal, as in an antiferromagnet, and it counts as ferrimagnetic only because no symmetry relates their sites.", "The electrons with a U may settle in several states, and this is the lowest that a search found in this cell."]}, "run_times": {"this_property": ["Our DFT code, r²SCAN+U single point with density of states (16 atoms, 100 k-points, 1,089-point k-mesh for the density of states, spin-polarised): 2.9 min on 16 vCPUs (AMD EPYC)."]}}